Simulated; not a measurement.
{"formula": "Ag8Ga3", "space_group": "C2/m", "property": "Bader charges", "method": {"name": "r²SCAN, with Bader's analysis of the density", "program": "our DFT code", "known_error": "In our tests on over 100 crystals, our DFT code's and VASP's mean charges of an element differed by 0.01 e in the median, and by about 0.3 e at most, in perchlorates, where our DFT code's match a calculation with all the electrons."}, "notes": ["Sites are numbered by element in the order of the structure's list, and are given only where an element's atoms differ by 0.05 e or more.", "A Bader charge is not an oxidation state: in a salt it's usually smaller, and in an alloy it also counts how the atoms share the space.", "Our own script averages the atoms' charges, and gives any maximum of the density on a bond between two like atoms of a non-metal or metalloid to those atoms.", "Electrons between the atoms, as in an electride, count as an atom's unless the density has a maximum there."], "values": {"mean_charges_e": {"Ag": -0.1, "Ga": 0.27}, "charges_of_unlike_sites_e": {"Ag1": -0.07, "Ag2": -0.07, "Ag3": -0.12, "Ag4": -0.15}, "mean_basin_volumes_Å3": {"Ag": 17.6, "Ga": 14.9}}, "structure": {"cell": {"a": 10.365, "b": 3.025, "c": 12.215, "beta": 104.27}, "sites": [["Ag", "4i", 0.1913, 0, 0.2915], ["Ag", "4i", 0.2829, 0, 0.9077], ["Ag", "4i", 0.3714, 0, 0.5254], ["Ag", "4i", 0.4592, 0, 0.1723], ["Ga", "2a", 0, 0, 0], ["Ga", "4i", 0.0813, 0, 0.6537]], "relaxed_in": "r²SCAN", "starting_structure": "a calculated one from the Alexandria database"}, "ground_state": {"method": "r²SCAN", "program": "our DFT code", "energy_above_hull_meV_per_atom": 31, "magnetic_order": "none"}, "run_times": {"this_property": ["Our DFT code, r²SCAN single point with Bader charges (11 atoms, 500 k-points): 54 s on 16 vCPUs (AMD EPYC)."]}}